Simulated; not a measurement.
{"formula": "CeRhIn5", "space_group": "P4/mmm", "property": "the elastic constants, and the bulk, shear and Young's moduli", "method": {"name": "small strains, starting from the crystal as relaxed in BLYP", "program": "our DFT code", "run_in": "BLYP", "as_run": ["Our DFT code strained the relaxed crystal, in BLYP."], "in_general": "The cell is strained slightly along each independent direction, its atoms are relaxed, and the elastic constants are read from the stresses, in the ground state's own method and magnetic order. The moduli are Hill's means for a dense polycrystal at 0 K. They say how a perfect crystal gives at first, and nothing of when it yields or breaks. Our DFT code, VASP or ABINIT gives the forces and stresses, and our own scripts fit the constants to them. Outside our DFT code they also relax the atoms, and they correct VASP's stress for its cutoff."}, "notes": ["Our DFT code strained the relaxed crystal, in BLYP."], "caution": "Some of these results are doubtful; see the notes after them.", "structure": {"cell": {"a": 4.835, "c": 7.764}, "sites": [["Ce", "1a", 0, 0, 0], ["Rh", "1b", 0, 0, 0.5], ["In", "1c", 0.5, 0.5, 0], ["In", "4i", 0, 0.5, 0.305]], "relaxed_in": "BLYP", "starting_structure": "a calculated one from the Materials Project"}, "values": {"bulk_modulus_in_GPa": 52, "shear_modulus_in_GPa": 28, "Young's_modulus_in_GPa": 72}, "notes_on_the_results": {"notes": ["Elastic constants in GPa (atoms relaxed under strains of about 2%, x along a and y in the plane of a and b): C₁₁ = 94.3, C₁₂ = 26.3, C₁₃ = 34.7, C₃₃ = 87.4, C₄₄ = 27.5, C₆₆ = 27.8.", "A polycrystal, by Hill's mean: bulk modulus 51.9 GPa, shear modulus 28.5 GPa, Young's modulus 72.2 GPa, Poisson's ratio 0.27.", "The constants are rough, as the moments change abruptly under strain."], "on_the_method": {"caveats": ["The constants are rough, as the moments change abruptly under strain."]}}, "run_times": {"this_calculation": ["Our DFT code, BLYP relaxation in a fixed cell for the elastic constants, 5 runs (7 atoms, 1,764 k-points, spin-polarised): from 93 s (3 steps) to 8.7 min (4 steps) on 16 vCPUs, summing to 18 min."]}}